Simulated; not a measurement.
{"formula": "Cu2AuAlS4", "space_group": "I-42m", "property": "orbital make-up of the electronic states", "method": {"name": "r²SCAN, with Löwdin's projections of the states", "program": "our DFT code", "known_error": "In our tests on 61 crystals, our DFT code and VASP agreed within 0.05 eV on a centre and 1 point on a share nine times in ten, but another choice of orbitals often changes a share by 10 to 60% of itself, and typically moves a centre by 0.1 eV, or by 0.3 for an early metal's d and 0.7 for a metal's p."}, "notes": ["Our DFT code projects the states on free atoms' orbitals, made orthogonal by Löwdin's method, and our own script averages over energy, so counts and shares are approximate.", "The values leave out spin–orbit coupling."], "caution": "The crystal's structure or ground state is in some doubt; see the notes after the results.", "values": {"filled_shells": null, "shares_at_the_fermi_level_percent": null}, "structure": {"cell": {"a": 5.392, "c": 10.474}, "sites": [["Cu", "4d", 0, 0.5, 0.25], ["Au", "2a", 0, 0, 0], ["Al", "2b", 0, 0, 0.5], ["S", "8i", 0.2349, 0.2349, 0.3682]], "relaxed_in": "r²SCAN", "starting_structure": "a calculated one from the Alexandria database"}, "ground_state": {"method": "r²SCAN", "program": "our DFT code", "energy_above_hull_meV_per_atom": 99, "magnetic_order": "ferromagnetic", "kind_of_order_is_decided_in_this_method": false}, "notes_on_the_results": {"notes": ["A run for this analysis departs from the ground state's: a moment differs by 0.27 μB. So one of the two isn't converged, or they are in different states. For that reason its figures, which follow, don't count as the crystal's values. Filled states per atom, of the shells that this analysis covers, with their centre, and in brackets their mean energies around the 10% and the 90% mark: Cu 3d, 9.6 electrons at −2.32 eV (−4.17 to −0.90); Au 5d, 9.5 electrons at −3.77 eV (−5.48 to −1.24); Al 3p, 1.6 electrons at −7.26 eV (−13.65 to −1.53); S 3p, 4.8 electrons at −3.75 eV (−5.88 to −0.69). Energies are from the Fermi level, and states are counted down to −12 eV, or −17 for Al 3p and S 3p. A shell may have gaps between its marks, and a little weight in a distant band can pull either one far out.", "A run for this analysis departs from the ground state's: a moment differs by 0.27 μB. So one of the two isn't converged, or they are in different states. For that reason its figures, which follow, don't count as the crystal's values. States at the Fermi level, per eV and per atom of each element: Cu 3d 0.821, Au 5d 0.800, Al 3p 0.062 and S 3p 0.868. So the states there are 26% Cu 3d, 13% Au 5d, 1% Al 3p, 56% S 3p and 4% in other orbitals. All the states, of both spins, per eV and atom: 0.780 at the Fermi level. Below it they average 0.582 over 0.3 eV and 0.897 over 1.5 eV, and above it 0.678 and 0.165. Within 1.5 eV of the Fermi level, and averaged over about 0.1 eV, that density is highest (1.28) at −1.25 eV, and stays above half of that from −2.68 to −0.38 eV, which reaches beyond those 1.5 eV. It is lowest (0.000) at the upper end of that range.", "The remaining notes are on the crystal's structure and ground state.", "The magnetic order is undecided, since the lowest states are too close to rank with confidence. DFT often gives a metal weak moments that the real one lacks, so this one's may not be real.", "The moments vanish in a run with spin–orbit coupling, so the magnetic order that is given may exist only without it."]}, "run_times": {"this_property": ["Our DFT code, r²SCAN single point with density of states, 4 runs (8 atoms, 14×14×14 k-mesh for the density of states, spin-polarised): from 33 s (8×8×8 k-mesh) to 95 s (11×11×11 k-mesh) on 16 vCPUs, summing to 4.2 min."]}}